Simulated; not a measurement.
{"subject": "Diffusion of Ti along the Σ19 (116)[1-10] symmetric tilt boundary of W (bcc)", "series": ["Solutes and the host's own atoms diffusing along the Σ19 (116)[1-10] symmetric tilt boundary of W (bcc), in which the moving element changes", "Diffusion of Ti along grain boundaries of W (bcc), in which the boundary changes", "Diffusion of Ti along the Σ19 (116)[1-10] symmetric tilt boundary of metals, in which the host changes"], "method": "Plane-wave PAW r²SCAN, at a cutoff of 360 eV, with no spin–orbit coupling, zero-point energy, tunnelling or entropy. The periodic cell has 100 sites and one defect, 8.2 Å from its images. Its size is fixed, as are the atoms at its second boundary, 13.2 Å away. The perfect crystal's cell has 128 sites, and meshes that are about as dense. A learned potential proposed the defect's forms and the hops between them, some of several atoms at once, within about 4.5 Å of the boundary. An optimiser of ours then relaxed on r²SCAN's forces the forms that might be lowest, and the forms and saddles of the lowest routes, aiming at 0.03 eV/Å, on 6 k-points and with a Gaussian smearing of 0.25 eV. Those runs had no spin. It passed by those of the host's hops that the potential, corrected by the case's DFT results, put about 0.3 eV or more under their route's top. For some lesser hop it found only a path that stays under the route's top, and no saddle. Hops in which atoms pass from site to site in a ring round the cell were left out. Each relaxed hop was traced from end to end, in steps that move no atom by more than about 1 Å, so a short one may have no points but its ends and its top. No frequencies were calculated. Each energy is a single point on 33 k-points, with a search for lower electronic states, extrapolated from a smearing of 0.15 eV. There the program solves a few k-points and interpolates to the rest, and the search's trials take a coarser mesh. The other methods are such single points on r²SCAN's deciding structures, on 33 k-points, scaled to their own volume of W: PBEsol (330 eV, lengths × 0.9952) and RPBE (330 eV, lengths × 1.0091). Lengths, charges and moments are r²SCAN's. A route is a chain of hops that carries Ti on without end, at least partly along the named direction, and its migration barrier is its highest point over that defect's lowest form. A guest and its vacancy or extra atom travel together, within about half the cell's width, so routes on which they part are left out. Each activation energy counts from the lowest state in its own cell, so where the boundary binds the mover it can have a higher one than the crystal and still carry more. An activation energy adds the cost of forming that defect from the lowest state of Ti in the same cell, with the host's atoms taken from or given to the perfect crystal.", "known_errors": "In random cases without a gap, a second search, twice as hard and on another potential, changed the easiest direction's value by 0.03 eV on average (2% of the mean value), and by over 0.1 eV in 4 of 32, and the other direction's by 0.02 eV on average (1% of the mean value), and by over 0.1 eV in 3 of 32. In tests, mostly of metals' grain boundaries, a new search in a cell of about twice the area changed the easiest direction's value by 0.15 eV on average (8% of the mean value), and by over 0.1 eV in 7 of 12, and the other direction's by 0.13 eV on average (6% of the mean value), and by over 0.1 eV in 3 of 11. One ordered boundary or interface at 0 K isn't a real one, which is more disordered and has many routes.", "lab_check": "This sort missed its lab check, of activation energies in metals. Differences between guests in one metal were off by 0.41 eV, or 148% of their measured size. Differences between metals' self-diffusion were off by 0.50 eV, or 54% of their measured size. Most guests' measurements are of the triple product, which includes segregation, and were compared with the route's top over the guest in the perfect crystal. The median of three of our higher-energy boundaries stood for a polycrystal. Each was taken in its easiest direction, though a real polycrystal needs the harder ones too.", "clean_boundary": {"method": "r²SCAN", "crystal": "bcc", "sigma": 19, "disorientation_deg": 26.53, "energy_J_m2": 2.741, "excess_volume_A": 0.34, "work_of_separation_J_m2": 5.56, "roomiest_hole_radius_A": 2.26, "roomiest_hole_radius_in_the_bulk_A": 1.77, "repeat_in_coincidence_cells": 1, "found_by": "A search of 2,143 trials on interatomic potentials, ranked by the learned PET-MAD, varied the grains' slide, the boundary's number of atoms and its repeat, at the crystal's composition. r²SCAN relaxed the lowest candidates, and this is the lowest of those that ended soundly, or the simplest that ties with it."}, "doubts": ["Some of these results are doubtful; see the notes after them."], "in_the_perfect_crystal": [{"defect": "Ti on a site", "searched": {"PET-MAD": {"starts": 5, "forms": 1}, "r²SCAN": {"forms": 1}}, "forms": [{"form": "A", "Ti": {"neighbours_A": {"W": [2.75, 2.75, 2.75, 2.75, 2.75, 2.75, 2.75, 2.75, 3.16, 3.16, 3.16, 3.16, 3.16, 3.16]}, "next_atom_beyond_those_A": 4.48, "Voronoi_volume_A3": 16.0, "from_the_nearest_W_site_A": 0.0, "Bader_charge_e": 1.28}, "over_the_lowest_form_eV": {"r²SCAN": 0.0}}], "lowest_form_over_the_lowest_state_of_Ti_here_eV": {"r²SCAN": 0.0, "PBEsol": 0.0, "RPBE": 0.0}}, {"defect": "Ti in place of W, with one W vacancy", "searched": {"PET-MAD": {"starts": 25, "forms": 5, "paths": 15}, "r²SCAN": {"forms": 4, "paths": 2, "further_tops_looked_at": 1}}, "forms": [{"form": "A", "Ti": {"neighbours_A": {"W": [2.75, 2.75, 2.75, 2.75, 2.75, 2.75, 2.76, 2.77, 3.16, 3.16, 3.16, 3.16, 3.16, 3.17]}, "next_atom_beyond_those_A": 4.48, "Voronoi_volume_A3": 16.0, "from_the_nearest_W_site_A": 0.0, "Bader_charge_e": 1.28}, "emptiest_W_site_before_it_was_emptied": {"neighbours_A": {"W": [2.74, 2.74, 2.74, 2.74, 2.74, 2.74, 2.74, 2.74, 3.17, 3.17, 3.17, 3.17, 3.17, 3.17]}, "next_atom_beyond_those_A": 4.48, "Voronoi_volume_A3": 15.9}, "nearest_atom_to_that_site_now_A": 2.71, "Ti_to_that_A": 5.25, "over_the_lowest_form_eV": {"r²SCAN": 0.0}}, {"form": "B", "Ti": {"neighbours_A": {"W": [2.75, 2.75, 2.75, 2.75, 2.76, 2.76, 2.76, 2.76, 3.15, 3.15, 3.15, 3.15, 3.16, 3.17]}, "next_atom_beyond_those_A": 4.47, "Voronoi_volume_A3": 16.0, "from_the_nearest_W_site_A": 0.01, "Bader_charge_e": 1.28}, "emptiest_W_site_before_it_was_emptied": {"neighbours_A": {"W": [2.74, 2.74, 2.74, 2.74, 2.74, 2.74, 2.74, 2.74, 3.17, 3.17, 3.17, 3.17, 3.17, 3.17]}, "next_atom_beyond_those_A": 4.48, "Voronoi_volume_A3": 15.9}, "nearest_atom_to_that_site_now_A": 2.71, "Ti_to_that_A": 4.47, "over_the_lowest_form_eV": {"r²SCAN": 0.03}}, {"form": "C", "Ti": {"neighbours_A": {"W": [2.75, 2.75, 2.75, 2.75, 2.75, 2.75, 2.75, 2.79, 3.16, 3.16, 3.16, 3.16, 3.16, 3.16]}, "next_atom_beyond_those_A": 4.48, "Voronoi_volume_A3": 16.0, "from_the_nearest_W_site_A": 0.0, "Bader_charge_e": 1.27}, "emptiest_W_site_before_it_was_emptied": {"neighbours_A": {"W": [2.74, 2.74, 2.74, 2.74, 2.74, 2.74, 2.74, 2.74, 3.17, 3.17, 3.17, 3.17, 3.17, 3.17]}, "next_atom_beyond_those_A": 4.48, "Voronoi_volume_A3": 15.9}, "nearest_atom_to_that_site_now_A": 2.7, "Ti_to_that_A": 5.49, "over_the_lowest_form_eV": {"r²SCAN": 0.1}}, {"form": "D", "Ti": {"neighbours_A": {"W": [2.73, 2.73, 2.73, 2.77, 2.77, 2.78, 2.84, 3.09, 3.09, 3.09, 3.21, 3.21, 3.21]}, "next_atom_beyond_those_A": 4.37, "Voronoi_volume_A3": 17.8, "from_the_nearest_W_site_A": 0.1, "Bader_charge_e": 1.3}, "emptiest_W_site_before_it_was_emptied": {"neighbours_A": {"W": [2.74, 2.74, 2.74, 2.74, 2.74, 2.74, 2.74, 2.74, 3.17, 3.17, 3.17, 3.17, 3.17, 3.17]}, "next_atom_beyond_those_A": 4.48, "Voronoi_volume_A3": 15.9}, "nearest_atom_to_that_site_now_A": 2.64, "Ti_to_that_A": 2.64, "over_the_lowest_form_eV": {"r²SCAN": 0.11}}], "lowest_form_over_the_lowest_state_of_Ti_here_eV": {"r²SCAN": 3.6, "PBEsol": 3.44, "RPBE": 3.23}, "main_hops": [{"hop": 1, "between_forms": ["D", "D"], "atoms_that_move_A": [["Ti", 2.54]], "Ti_at_the_top": {"neighbours_A": {"W": [2.69, 2.69, 2.69, 2.69, 2.69, 2.69]}, "next_atom_beyond_those_A": 3.4, "Voronoi_volume_A3": 19.8, "Bader_charge_e": 1.25}, "top_over_its_two_ends_eV": {"r²SCAN": [1.26, 1.26]}, "top_over_the_lowest_form_eV": {"r²SCAN": 1.38}}, {"hop": 2, "between_forms": ["D", "B"], "atoms_that_move_A": [["W", 2.67]], "W_at_the_top": {"neighbours_A": {"W": [2.67, 2.67, 2.67, 2.69, 2.7, 2.7]}, "next_atom_beyond_those_A": 3.26, "Voronoi_volume_A3": 19.5, "Bader_charge_e": 0.07}, "top_over_its_two_ends_eV": {"r²SCAN": [1.85, 1.94]}, "top_over_the_lowest_form_eV": {"r²SCAN": 1.97}}], "lowest_route_in_any_direction": {"hops_in_a_repeat": 7, "repeat_A": 2.74, "highest_hop": 2, "migration_barrier_eV": {"r²SCAN": 1.97, "PBEsol": 1.85, "RPBE": 1.75}}}, {"defect": "Ti as an interstitial, or on a site beside an interstitial W atom", "not_calculated": "The learned potential put this defect's forms, and any routes that it found, over 1 eV above another's."}], "at_the_boundary": [{"defect": "Ti on a site", "searched": {"PET-MAD": {"starts": 33, "forms": 17}, "r²SCAN": {"forms": 1}}, "forms": [{"form": "A", "Ti": {"height_A": 0.8, "neighbours_A": {"W": [2.63, 2.83, 2.95, 2.96, 3.09, 3.09, 3.11, 3.12, 3.29, 3.29, 3.35, 3.35]}, "next_atom_beyond_those_A": 3.5, "Voronoi_volume_A3": 20.6, "from_the_nearest_W_site_A": 0.22, "Bader_charge_e": 1.32}, "over_the_lowest_form_eV": {"r²SCAN": 0.0}}], "lowest_form_over_the_lowest_state_of_Ti_here_eV": {"r²SCAN": 0.0, "PBEsol": 0.0, "RPBE": 0.01}}, {"defect": "Ti in place of W, with one W vacancy", "searched": {"PET-MAD": {"starts": 292, "forms": 281, "paths": 535}, "r²SCAN": {"forms": 30, "paths": 14, "further_tops_looked_at": 15}}, "forms": [{"form": "A", "Ti": {"height_A": 0.5, "neighbours_A": {"W": [3.02, 3.09, 3.1, 3.11, 3.15, 3.16, 3.16, 3.2, 3.2, 3.24, 3.26, 3.26, 3.29, 3.29, 3.74, 3.82]}, "next_atom_beyond_those_A": 4.36, "Voronoi_volume_A3": 22.1, "from_the_nearest_W_site_A": 0.58, "Bader_charge_e": 1.38}, "emptiest_W_site_before_it_was_emptied": {"height_A": 0.45, "neighbours_A": {"W": [2.58, 2.58, 2.64, 2.64, 2.65, 2.66, 2.66, 2.84, 2.94, 3.14, 3.14]}, "next_atom_beyond_those_A": 4.19, "Voronoi_volume_A3": 15.0}, "nearest_atom_to_that_site_now_A": 2.34, "Ti_to_that_A": 2.34, "over_the_lowest_form_eV": {"r²SCAN": 0.0}}, {"form": "B", "Ti": {"height_A": 1.01, "neighbours_A": {"W": [2.91, 3.03, 3.04, 3.05, 3.12, 3.12, 3.22, 3.23, 3.25, 3.26, 3.3, 3.32, 3.35, 3.35, 3.64]}, "next_atom_beyond_those_A": 3.91, "Voronoi_volume_A3": 21.9, "from_the_nearest_W_site_A": 0.81, "Bader_charge_e": 1.37}, "emptiest_W_site_before_it_was_emptied": {"height_A": 0.91, "neighbours_A": {"W": [2.63, 2.64, 2.64, 2.66, 2.67, 2.67, 2.76, 2.84, 3.0, 3.23, 3.23]}, "next_atom_beyond_those_A": 3.75, "Voronoi_volume_A3": 16.1}, "nearest_atom_to_that_site_now_A": 2.07, "Ti_to_that_A": 2.07, "over_the_lowest_form_eV": {"r²SCAN": 0.03}}, {"form": "C", "Ti": {"height_A": 0.84, "neighbours_A": {"W": [2.66, 2.83, 2.86, 2.94, 2.96, 2.97, 2.99, 3.07, 3.18, 3.18, 3.25, 3.3, 3.41]}, "next_atom_beyond_those_A": 3.62, "Voronoi_volume_A3": 19.2, "from_the_nearest_W_site_A": 0.19, "Bader_charge_e": 1.32}, "emptiest_W_site_before_it_was_emptied": {"height_A": 0.91, "neighbours_A": {"W": [2.63, 2.64, 2.64, 2.66, 2.67, 2.67, 2.76, 2.84, 3.0, 3.23, 3.23]}, "next_atom_beyond_those_A": 3.75, "Voronoi_volume_A3": 16.1}, "nearest_atom_to_that_site_now_A": 1.93, "Ti_to_that_A": 3.68, "host_atoms_well_off_their_sites": 1, "over_the_lowest_form_eV": {"r²SCAN": 0.6}}, {"form": "D", "Ti": {"height_A": 2.22, "neighbours_A": {"W": [2.58, 2.65, 2.67, 2.69, 2.78, 2.79, 3.05, 3.09, 3.13, 3.15, 3.16]}, "next_atom_beyond_those_A": 3.34, "Voronoi_volume_A3": 17.3, "from_the_nearest_W_site_A": 0.11, "Bader_charge_e": 1.2}, "emptiest_W_site_before_it_was_emptied": {"height_A": 0.91, "neighbours_A": {"W": [2.63, 2.64, 2.64, 2.66, 2.67, 2.67, 2.76, 2.84, 3.0, 3.23, 3.23]}, "next_atom_beyond_those_A": 3.75, "Voronoi_volume_A3": 16.1}, "nearest_atom_to_that_site_now_A": 2.03, "Ti_to_that_A": 2.58, "host_atoms_well_off_their_sites": 1, "over_the_lowest_form_eV": {"r²SCAN": 0.97}}, {"form": "E", "Ti": {"height_A": 1.07, "neighbours_A": {"W": [2.46, 2.6, 2.65, 2.66, 2.66, 2.66, 2.67, 2.81, 2.84, 3.07, 3.07]}, "next_atom_beyond_those_A": 4.09, "Voronoi_volume_A3": 14.5, "from_the_nearest_W_site_A": 0.36, "Bader_charge_e": 1.07}, "emptiest_W_site_before_it_was_emptied": {"height_A": 0.91, "neighbours_A": {"W": [2.63, 2.64, 2.64, 2.66, 2.67, 2.67, 2.76, 2.84, 3.0, 3.23, 3.23]}, "next_atom_beyond_those_A": 3.75, "Voronoi_volume_A3": 16.1}, "nearest_atom_to_that_site_now_A": 2.17, "Ti_to_that_A": 4.5, "host_atoms_well_off_their_sites": 2, "over_the_lowest_form_eV": {"r²SCAN": 1.17}}, {"form": "F", "Ti": {"height_A": 1.3, "neighbours_A": {"W": [2.48, 2.52, 2.64, 2.66, 2.68, 2.71, 2.9, 2.99, 3.01, 3.1]}, "next_atom_beyond_those_A": 3.25, "Voronoi_volume_A3": 15.7, "from_the_nearest_W_site_A": 0.55, "Bader_charge_e": 1.1}, "emptiest_W_site_before_it_was_emptied": {"height_A": 3.23, "neighbours_A": {"W": [2.67, 2.71, 2.75, 2.76, 2.76, 2.76, 2.76, 2.77, 3.14, 3.14, 3.17, 3.17, 3.19]}, "next_atom_beyond_those_A": 4.29, "Voronoi_volume_A3": 16.2}, "nearest_atom_to_that_site_now_A": 1.45, "Ti_to_that_A": 4.28, "host_atoms_well_off_their_sites": 3, "over_the_lowest_form_eV": {"r²SCAN": 1.57}}, {"form": "G", "Ti": {"height_A": 0.89, "neighbours_A": {"W": [2.62, 2.64, 2.64, 2.68, 2.7, 2.71, 2.74, 2.8, 2.98, 3.16, 3.19]}, "next_atom_beyond_those_A": 3.72, "Voronoi_volume_A3": 16.2, "from_the_nearest_W_site_A": 0.03, "Bader_charge_e": 1.11}, "emptiest_W_site_before_it_was_emptied": {"height_A": 1.02, "neighbours_A": {"W": [2.65, 2.7, 2.79, 2.79, 2.95, 3.13, 3.13, 3.13, 3.27, 3.27, 3.3]}, "next_atom_beyond_those_A": 3.5, "Voronoi_volume_A3": 20.1}, "nearest_atom_to_that_site_now_A": 2.51, "Ti_to_that_A": 3.75, "over_the_lowest_form_eV": {"r²SCAN": 2.32}}], "lowest_form_over_the_lowest_state_of_Ti_here_eV": {"r²SCAN": 0.92, "PBEsol": 0.89, "RPBE": 0.83}, "main_hops": [{"hop": 1, "between_forms": ["D", "F"], "atoms_that_move_A": [["Ti", 2.32], ["W", 1.44], ["W", 1.01]], "Ti_at_the_top": {"height_A": 1.72, "neighbours_A": {"W": [2.38, 2.45, 2.67, 2.72, 2.86]}, "next_atom_beyond_those_A": 3.06, "Voronoi_volume_A3": 18.2, "Bader_charge_e": 1.05}, "top_over_its_two_ends_eV": {"r²SCAN": [1.35, 0.75]}, "top_over_the_lowest_form_eV": {"r²SCAN": 2.32}}, {"hop": 2, "between_forms": ["E", "F"], "atoms_that_move_A": [["W", 2.33], ["W", 1.3]], "W_at_the_top": {"height_A": 1.48, "neighbours_A": {"W": [2.43, 2.53, 2.61, 2.7, 2.93, 2.97]}, "next_atom_beyond_those_A": 3.1, "Voronoi_volume_A3": 17.9, "Bader_charge_e": -0.08}, "top_over_its_two_ends_eV": {"r²SCAN": [1.33, 0.94]}, "top_over_the_lowest_form_eV": {"r²SCAN": 2.51}}, {"hop": 3, "between_forms": ["G", "C"], "atoms_that_move_A": [["Ti", 3.68], ["W", 1.11]], "Ti_at_the_top": {"height_A": 0.19, "neighbours_A": {"W": [2.27, 2.49, 2.62]}, "next_atom_beyond_those_A": 2.93, "Voronoi_volume_A3": 20.3, "Bader_charge_e": 1.01}, "top_over_its_two_ends_eV": {"r²SCAN": [1.56, 3.29]}, "top_over_the_lowest_form_eV": {"r²SCAN": 3.89}}], "lowest_route_along_[1-10]": {"hops_in_a_repeat": 14, "repeat_A": {"[1-10]": 4.48, "[33-1]": 0.0}, "highest_hop": 2, "migration_barrier_eV": {"r²SCAN": 2.51, "PBEsol": 2.33, "RPBE": 2.38}}, "lowest_route_along_[33-1]": {"hops_in_a_repeat": 11, "repeat_A": {"[1-10]": 0.0, "[33-1]": 6.91}, "highest_hop": 3, "migration_barrier_eV": {"r²SCAN": 3.89, "PBEsol": 3.88, "RPBE": 3.71}}}, {"defect": "Ti as an interstitial, or on a site beside an interstitial W atom", "searched": {"PET-MAD": {"starts": 233, "forms": 132, "paths": 812}, "r²SCAN": {"forms": 21, "paths": 13, "further_tops_looked_at": 17}}, "forms": [{"form": "A", "Ti": {"height_A": 0.67, "neighbours_A": {"W": [2.67, 2.97, 3.08, 3.08, 3.14, 3.15, 3.16, 3.23, 3.23, 3.24, 3.31, 3.31, 3.34, 3.34, 3.49, 3.49]}, "next_atom_beyond_those_A": 3.53, "Voronoi_volume_A3": 20.7, "from_the_nearest_W_site_A": 0.36, "Bader_charge_e": 1.38}, "W_atom_farthest_off_a_site": {"height_A": 0.5, "neighbours_A": {"W": [2.5, 2.57, 2.59, 2.6, 2.73, 2.79, 2.8]}, "next_atom_beyond_those_A": 3.12, "Voronoi_volume_A3": 16.5, "from_the_nearest_W_site_A": 1.36}, "Ti_to_that_A": 3.24, "host_atoms_well_off_their_sites": 2, "over_the_lowest_form_eV": {"r²SCAN": 0.0}}, {"form": "B", "Ti": {"height_A": 0.49, "neighbours_A": {"W": [2.5, 2.59, 2.59, 2.61, 2.73, 2.77, 2.78]}, "next_atom_beyond_those_A": 3.15, "Voronoi_volume_A3": 16.5, "from_the_nearest_W_site_A": 1.38, "Bader_charge_e": 1.12, "moment_muB": 0.31}, "host_atoms_well_off_their_sites": 2, "over_the_lowest_form_eV": {"r²SCAN": 1.15}}, {"form": "C", "Ti": {"height_A": 0.51, "neighbours_A": {"W": [2.5, 2.59, 2.6, 2.6, 2.73, 2.77, 2.78]}, "next_atom_beyond_those_A": 3.14, "Voronoi_volume_A3": 16.5, "from_the_nearest_W_site_A": 1.37, "Bader_charge_e": 1.12, "moment_muB": 0.3}, "host_atoms_well_off_their_sites": 1, "over_the_lowest_form_eV": {"r²SCAN": 1.16}}, {"form": "D", "Ti": {"height_A": 1.06, "neighbours_A": {"W": [2.56, 2.76, 2.78, 2.79, 2.85, 2.89, 2.91, 2.93, 3.03, 3.07, 3.1, 3.17, 3.36, 3.36]}, "next_atom_beyond_those_A": 4.27, "Voronoi_volume_A3": 16.8, "from_the_nearest_W_site_A": 0.13, "Bader_charge_e": 1.28}, "W_atom_farthest_off_a_site": {"height_A": 1.04, "neighbours_A": {"W": [2.49, 2.58, 2.61, 2.74, 2.74, 2.86, 3.09], "Ti": [2.56]}, "next_atom_beyond_those_A": 3.18, "Voronoi_volume_A3": 16.5, "from_the_nearest_W_site_A": 1.43}, "Ti_to_that_A": 2.56, "host_atoms_well_off_their_sites": 3, "over_the_lowest_form_eV": {"r²SCAN": 1.18}}, {"form": "E", "Ti": {"height_A": 2.12, "neighbours_A": {"W": [2.33, 2.58, 2.65, 2.67, 2.73, 2.92, 2.94, 3.01, 3.09, 3.14, 3.19]}, "next_atom_beyond_those_A": 3.62, "Voronoi_volume_A3": 16.5, "from_the_nearest_W_site_A": 0.48, "Bader_charge_e": 1.08}, "W_atom_farthest_off_a_site": {"height_A": 0.17, "neighbours_A": {"Ti": [2.33], "W": [2.57, 2.62, 2.63, 2.63, 2.69, 2.85, 2.92, 3.01, 3.18]}, "next_atom_beyond_those_A": 3.59, "Voronoi_volume_A3": 15.4, "from_the_nearest_W_site_A": 1.91}, "Ti_to_that_A": 2.33, "host_atoms_well_off_their_sites": 3, "over_the_lowest_form_eV": {"r²SCAN": 4.58}}], "lowest_form_over_the_lowest_state_of_Ti_here_eV": {"r²SCAN": 0.1, "PBEsol": 0.04, "RPBE": 0.0}, "main_hops": [{"hop": 1, "between_forms": ["B", "C"], "atoms_that_move_A": [["Ti", 1.95], ["W", 1.37], ["W", 1.36]], "Ti_at_the_top": {"height_A": 0.49, "neighbours_A": {"W": [2.48, 2.51, 2.54, 2.56, 2.61, 2.95, 2.96, 3.11, 3.12]}, "next_atom_beyond_those_A": 3.84, "Voronoi_volume_A3": 16.6, "Bader_charge_e": 0.86}, "top_over_its_two_ends_eV": {"r²SCAN": [1.1, 1.09]}, "top_over_the_lowest_form_eV": {"r²SCAN": 2.25}}, {"hop": 2, "between_forms": ["D", "E"], "atoms_that_move_A": [["Ti", 3.25]], "Ti_at_the_top": {"height_A": 1.69, "neighbours_A": {"W": [2.33, 2.44, 2.52, 2.73, 2.98]}, "next_atom_beyond_those_A": 3.08, "Voronoi_volume_A3": 18.8, "Bader_charge_e": 1.03}, "top_over_its_two_ends_eV": {"r²SCAN": [4.13, 0.73]}, "top_over_the_lowest_form_eV": {"r²SCAN": 5.31}}], "lowest_route_along_[1-10]": {"hops_in_a_repeat": 5, "repeat_A": {"[1-10]": 4.48, "[33-1]": 0.0}, "highest_hop": 1, "migration_barrier_eV": {"r²SCAN": 2.25, "PBEsol": 2.07, "RPBE": 2.19}}, "lowest_route_along_[33-1]": {"hops_in_a_repeat": 10, "repeat_A": {"[1-10]": 4.48, "[33-1]": 6.91}, "highest_hop": 2, "migration_barrier_eV": {"r²SCAN": 5.31, "PBEsol": 5.14, "RPBE": 5.02}}}], "result": {"in the perfect crystal": {"carried_in_r²SCAN_by": "Ti in place of W, with one W vacancy", "activation_energy_eV": {"r²SCAN": 5.57, "PBEsol": 5.29, "RPBE": 4.98}}, "along [1-10]": {"carried_in_r²SCAN_by": "Ti as an interstitial, or on a site beside an interstitial W atom", "activation_energy_eV": {"r²SCAN": 2.35, "PBEsol": 2.11, "RPBE": 2.19}}, "along [33-1]": {"carried_in_r²SCAN_by": "Ti in place of W, with one W vacancy", "activation_energy_eV": {"r²SCAN": 4.81, "PBEsol": 4.77, "RPBE": 4.55}}, "segregation_energy_eV_negative_if_bound": {"r²SCAN": -0.34, "PBEsol": -0.26, "RPBE": -0.32}, "easiest_top_over_the_lowest_state_in_the_perfect_crystal_eV": {"r²SCAN": 2.01, "PBEsol": 1.85, "RPBE": 1.86}, "easiest_direction_less_the_perfect_crystal_eV": {"r²SCAN": -3.22, "PBEsol": -3.18, "RPBE": -2.79}, "agreement": "The methods agree on the sign. In r²SCAN, PBEsol and RPBE the activation energy is lower along the boundary. They span 0.43 eV, or 13% of the largest.", "with_the_segregation_energy_counted": {"about": "That difference plus the segregation energy is the change in the activation energy of the flux of Ti, while it's dilute and in equilibrium with the perfect crystal. A strongly bound one soon fills its sites, and then gains less.", "easiest_direction_less_the_perfect_crystal_eV": {"r²SCAN": -3.56, "PBEsol": -3.44, "RPBE": -3.11}, "agreement": "The methods agree on the sign. In r²SCAN, PBEsol and RPBE that flux has a lower activation energy along the boundary. They span 0.45 eV, or 13% of the largest."}, "log10_rates": {"about": "The common logarithm of (kT/h) exp(−E/kT), per second, with that activation energy as E. The prefactor is assumed, and entropies and correlation are left out, so it may be off by a few powers of ten.", "at_100_C": {"easiest direction": {"r²SCAN": -18.8, "PBEsol": -15.6, "RPBE": -16.7, "spread": 3.2}, "perfect crystal": {"r²SCAN": -62.3, "PBEsol": -58.6, "RPBE": -54.4, "spread": 7.9}}, "at_400_C": {"easiest direction": {"r²SCAN": -4.4, "PBEsol": -2.7, "RPBE": -3.2, "spread": 1.7}, "perfect crystal": {"r²SCAN": -28.6, "PBEsol": -26.5, "RPBE": -24.1, "spread": 4.5}}}}, "structures": {"of": "Ti as an interstitial, or on a site beside an interstitial W atom, at the boundary, relaxed in r²SCAN", "cell_A": [[4.4816, 6.9066, 0.0], [-4.4816, 6.9066, 0.0], [0.0, 0.0, 26.3751]], "boundary_at_z_A": 13.19, "symbols": "W W W W W W W W W W W W W W W W W W W W W W W W W W W W W W W W W W W W W W W W W W W W W W W W W W W W W W W W W W W W W W W W W W W W W W W W W W W W W W W W W W W W W W W W W W W W W W W W W W W W Ti", "lowest_form_A": [[3.36, 4.74, 0.91], [1.12, 0.14, 1.13], [3.36, 2.19, 1.66], [3.36, 4.65, 24.53], [1.12, 2.42, 25.36], [3.36, 0.31, 25.9], [1.12, 5.02, 25.92], [3.36, 11.64, 0.91], [1.12, 7.05, 1.13], [3.36, 9.09, 1.66], [3.36, 11.56, 24.53], [1.12, 9.33, 25.36], [3.36, 7.21, 25.9], [1.12, 11.92, 25.92], [1.12, 4.36, 2.29], [3.36, 6.61, 2.73], [1.12, 1.85, 3.21], [3.36, 4.01, 3.8], [1.12, 6.22, 4.25], [3.36, 1.48, 4.78], [1.12, 3.66, 5.29], [3.36, 5.84, 5.8], [1.12, 1.12, 6.3], [3.36, 3.3, 6.83], [1.12, 5.48, 7.32], [3.36, 0.76, 7.85], [1.12, 2.92, 8.31], [3.36, 5.1, 8.88], [1.12, 0.37, 9.37], [3.36, 2.61, 9.88], [1.04, 4.77, 10.36], [3.36, 6.71, 11.01], [1.08, 2.21, 11.26], [4.61, 4.37, 12.69], [2.11, 4.37, 12.69], [3.36, 1.94, 12.7], [1.08, 2.2, 14.12], [3.36, 6.69, 14.37], [1.03, 4.75, 15.01], [3.36, 2.58, 15.51], [1.12, 0.34, 16.0], [3.36, 5.07, 16.5], [1.12, 2.89, 17.06], [3.36, 0.72, 17.54], [1.12, 5.44, 18.05], [3.36, 3.26, 18.56], [1.12, 1.07, 19.07], [3.36, 5.79, 19.58], [1.12, 3.6, 20.09], [3.36, 1.42, 20.62], [1.12, 6.15, 21.11], [3.36, 3.95, 21.6], [1.12, 1.78, 22.15], [3.36, 6.52, 22.64], [1.12, 4.29, 23.09], [3.36, 2.13, 23.74], [1.12, 0.01, 24.18], [1.12, 11.26, 2.29], [3.36, 13.52, 2.73], [1.12, 8.76, 3.21], [3.36, 10.91, 3.8], [1.12, 13.12, 4.25], [3.36, 8.38, 4.78], [1.12, 10.57, 5.29], [3.36, 12.75, 5.8], [1.12, 8.03, 6.3], [3.36, 10.19, 6.82], [1.12, 12.39, 7.32], [3.36, 7.64, 7.86], [1.12, 9.83, 8.31], [3.36, 12.03, 8.87], [1.12, 7.27, 9.37], [3.36, 9.47, 9.85], [1.2, 11.68, 10.36], [3.36, 13.81, 10.94], [1.17, 9.11, 11.26], [1.02, 6.7, 12.69], [1.22, 13.6, 12.68], [3.36, 8.63, 12.71], [1.16, 9.1, 14.12], [3.36, 13.78, 14.43], [1.22, 11.66, 15.01], [3.36, 9.46, 15.54], [1.12, 7.25, 16.0], [3.36, 12.0, 16.52], [1.12, 9.8, 17.06], [3.36, 7.6, 17.52], [1.12, 12.34, 18.05], [3.36, 10.15, 18.56], [1.12, 7.98, 19.07], [3.36, 12.7, 19.58], [1.12, 10.51, 20.09], [3.36, 8.33, 20.61], [1.12, 13.06, 21.11], [3.36, 10.86, 21.59], [1.12, 8.68, 22.15], [3.36, 13.43, 22.65], [1.12, 11.2, 23.09], [3.36, 9.03, 23.74], [1.12, 6.91, 24.18], [3.36, 11.29, 12.52]], "top_of_the_easiest_route_A": [[3.36, 4.74, 0.91], [1.12, 0.14, 1.13], [3.36, 2.19, 1.66], [3.36, 4.65, 24.53], [1.12, 2.42, 25.36], [3.36, 0.31, 25.9], [1.12, 5.02, 25.92], [3.36, 11.64, 0.91], [1.12, 7.05, 1.13], [3.36, 9.09, 1.66], [3.36, 11.56, 24.53], [1.12, 9.33, 25.36], [3.36, 7.21, 25.9], [1.12, 11.92, 25.92], [1.12, 4.36, 2.29], [3.36, 6.61, 2.73], [1.12, 1.85, 3.21], [3.36, 4.01, 3.8], [1.12, 6.22, 4.25], [3.36, 1.49, 4.78], [1.12, 3.67, 5.29], [3.36, 5.85, 5.8], [1.12, 1.13, 6.3], [3.36, 3.3, 6.82], [1.12, 5.48, 7.31], [3.36, 0.76, 7.84], [1.12, 2.94, 8.32], [3.35, 5.13, 8.88], [3.35, 2.6, 9.84], [1.12, 4.78, 10.42], [3.38, 6.85, 10.98], [1.12, 2.27, 11.29], [2.66, 4.46, 12.69], [1.12, 6.7, 12.67], [3.43, 1.94, 12.69], [1.12, 2.24, 14.09], [3.38, 6.82, 14.39], [1.12, 4.75, 14.94], [3.35, 2.55, 15.54], [1.12, 0.34, 15.98], [3.35, 5.08, 16.5], [1.12, 2.89, 17.06], [3.36, 0.7, 17.54], [1.12, 5.42, 18.06], [3.36, 3.24, 18.57], [1.12, 1.06, 19.07], [3.36, 5.79, 19.58], [1.12, 3.6, 20.09], [3.36, 1.42, 20.62], [1.12, 6.14, 21.12], [3.36, 3.95, 21.6], [1.12, 1.78, 22.15], [3.36, 6.52, 22.65], [1.12, 4.29, 23.09], [3.36, 2.12, 23.74], [1.12, 0.01, 24.18], [1.12, 11.26, 2.29], [3.36, 13.52, 2.73], [1.12, 8.76, 3.21], [3.36, 10.92, 3.8], [1.12, 13.13, 4.25], [3.36, 8.39, 4.78], [1.12, 10.58, 5.29], [3.36, 12.75, 5.8], [1.12, 8.03, 6.3], [3.36, 10.21, 6.82], [1.12, 12.4, 7.31], [3.37, 7.66, 7.84], [1.12, 9.84, 8.3], [3.37, 12.03, 8.88], [1.12, 7.26, 9.36], [3.37, 9.5, 9.84], [1.12, 0.38, 9.38], [3.34, 13.76, 10.98], [1.12, 9.04, 11.18], [4.05, 11.37, 12.69], [1.12, 13.69, 12.67], [3.29, 8.85, 12.69], [1.12, 9.01, 14.2], [3.34, 13.73, 14.39], [1.12, 11.64, 15.11], [3.37, 9.46, 15.54], [1.12, 7.22, 16.01], [3.37, 11.99, 16.5], [1.12, 9.78, 17.08], [3.37, 7.61, 17.54], [1.12, 12.34, 18.06], [3.36, 10.15, 18.57], [1.12, 7.97, 19.07], [3.36, 12.69, 19.58], [1.12, 10.5, 20.09], [3.36, 8.32, 20.62], [1.12, 13.05, 21.12], [3.36, 10.85, 21.6], [1.12, 8.68, 22.16], [3.36, 13.42, 22.65], [1.12, 11.2, 23.09], [3.36, 9.03, 23.74], [1.12, 6.91, 24.18], [1.12, -2.12, 10.27], [1.12, 11.08, 12.7]]}, "notes_on_the_results": {"doubts": ["For Ti in place of W, with one W vacancy, at the boundary: at its highest point along [1-10] the two sides have sheared by 0.4 Å, which one defect couldn't do to a wide boundary, so that barrier may depend on the cell's width."]}, "run_times": ["search for forms and paths on the learned potential PET-MAD, 28 runs (99 to 129 atoms): 1 to 2,292 s each on 8 vCPUs (AMD EPYC, AMD EPYC 9755, Intel Xeon).", "search for forms and paths on the learned potential PET-MAD, 2 runs (99 to 101 atoms): 4,430 to 6,560 s each on 16 vCPUs (AMD EPYC 9755).", "force constants on the learned potential PET-MAD, from which DFT's optimiser starts, 29 runs (99 to 101 atoms): 36 to 166 s each on 8 vCPUs (AMD EPYC 9755).", "r²SCAN relaxations of forms, paths and saddles in the DFT code, 31 runs (99 to 101 atoms): 10 to 269 s each on one H100.", "r²SCAN single point, with a search for lower electronic states, in the DFT code, 19 runs (99 to 101 atoms): 983 to 2,666 s each on 8 vCPUs (AMD EPYC 9755).", "PBEsol stresses of the perfect crystal, for its lattice, in the DFT code (1 atoms): 4 s on 16 vCPUs (AMD EPYC).", "PBEsol single point, with a search for lower electronic states, in the DFT code, 9 runs (99 to 101 atoms): 412 to 800 s each on 8 vCPUs (AMD EPYC 9755, Intel Xeon).", "RPBE stresses of the perfect crystal, for its lattice, in the DFT code (1 atoms): 5 s on 16 vCPUs (AMD EPYC).", "RPBE single point, with a search for lower electronic states, in the DFT code, 9 runs (99 to 101 atoms): 547 to 1,318 s each on 8 vCPUs (AMD EPYC 9755, Intel Xeon).", "r²SCAN relaxations of forms, paths and saddles in the DFT code, 5 runs (127 to 128 atoms): 152 to 631 s each on 8 vCPUs (AMD EPYC).", "r²SCAN single point, with a search for lower electronic states, in the DFT code (128 atoms): 41 s on one H100.", "PBEsol single point, with a search for lower electronic states, in the DFT code, 4 runs (127 to 128 atoms): 13 to 20 s each on one H200.", "RPBE single point, with a search for lower electronic states, in the DFT code, 4 runs (127 to 128 atoms): 18 to 21 s each on one H200.", "r²SCAN single point, with a search for lower electronic states, in the DFT code, 7 runs (127 to 128 atoms): 248 to 293 s each on 16 vCPUs (AMD EPYC).", "PBEsol single point, with a search for lower electronic states, in the DFT code (128 atoms): 88 s on 16 vCPUs (AMD EPYC).", "RPBE single point, with a search for lower electronic states, in the DFT code (128 atoms): 81 s on 16 vCPUs (AMD EPYC)."]}